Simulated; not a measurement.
{"material": "amorphous Al₆₂Si₃₈ oxide", "family": "silicate glasses and oxynitrides", "design": {"base": "Al", "second": "Si", "second_percent": 38, "third": null, "third_percent": 0, "fourth": null, "fourth_percent": 0, "nitrogen": 0}, "nominal_atomic_percent": {"Al": 23.05, "O": 62.83, "Si": 14.13}, "method": "One cell of this glass, which learned potentials quenched from the melt and DFT then relaxed. One cell's values scatter about the glass's. Springs kept the hot anions from pairing. So fast a quench leaves more disorder than a real glass has, and the composition may really crystallise or unmix. VASP then calculated the cells in r²SCAN+rVV10 at one k-point, without spin. A cell counts as relaxed if no force is over 0.15 eV/Å. A learned potential proposes how the ions follow a strain or a field, and directions in which it slides are pinned. That can leave one cell's modulus a fifth too high. The moduli are Voigt's averages, an upper bound. Neighbours are counted within 1.32 times the cation's usual distance to its three nearest anions, and their means are over the cations. The mean bond length averages each kind of bond's median. The formation energy is from the elements' crystals and molecules, whose runs had their own cutoff and k-meshes, with no correction. The electrons' responses are plain r²SCAN's. The spectrum is of independent electrons on a finer mesh, with the empty bands raised by HSE06's shift. Tauc's line is fitted where α is 30,000 to 200,000 per cm, and no gap is given where it ends well below the cells' lowest transitions. The index is at 633 nm, from ε∞ in a finite field, with that spectrum's dispersion.", "check_against_measurements": {"summary": "Against measurements on dense films and bulk glasses of oxides and oxynitrides, this method's mean error, and its root-mean-square error in a change, were: density 1% low and 5% (45 cases); Young's modulus 18% low and 21% (29 cases); index 1% high and 3% (34 cases); dielectric constant κ 3% low and 37% (76 cases); Tauc gap 13% low and 23% (31 cases, and 1 with no value). Over amorphous materials of all sorts, they were 1% high and 2% for 50 bond lengths, and 1% high and 13% for 53 coordination numbers. No formation energy or thermal conductivity was compared.", "properties": {"density": {"bar": "met", "least_change_taken_as_resolved": "12%"}, "Young's modulus": {"bar": "missed, with an error in a change of 21% (23% among films), against a bar of 11% and 64% for predicting no change", "least_change_taken_as_resolved": "26%"}, "refractive index": {"bar": "missed, with an error in a change of 4.1% among films, against a bar of 3.5% and 19% for predicting no change", "least_change_taken_as_resolved": "7%"}, "dielectric constant κ": {"bar": "missed, with an error in a change of 37% (45% among films), against a bar of 15% and 90% for predicting no change", "least_change_taken_as_resolved": "45%"}, "Tauc gap": {"bar": "missed, with an error in a change of 23%, against a bar of 9% and 39% for predicting no change", "least_change_taken_as_resolved": "26%"}, "mean bond length": {"bar": "missed, with an error in a change of 2.7% among films, against a bar of 2% and 22% for predicting no change", "least_change_taken_as_resolved": "4%"}, "mean coordination number": {"bar": "missed, with an error in a change of 13% (15% among films), against a bar of 10% and 69% for predicting no change", "least_change_taken_as_resolved": "17%"}}}, "atoms_in_the_cell": {"Al": 24, "O": 64, "Si": 14}, "density_g_per_cm3": 2.821, "youngs_modulus_gpa": 117.05, "mean_coordination": 4.316, "mean_bond_length_angstrom": 1.74, "formation_energy_ev_per_atom": -3.085, "static_dielectric_constant": 6.878, "refractive_index": 1.6, "tauc_gap_ev": 6.225, "bulk_modulus_gpa": 78.746, "shear_modulus_gpa": 46.735, "electronic_dielectric_constant": 2.526, "hse06_gap_between_levels_at_gamma_ev": 5.555, "failures": [], "structure_from_the_learned_potential": {"cubic_cell_side_angstrom": 10.709, "positions_angstrom": {"Al": [[7.222, 10.294, 0.348], [5.509, 8.218, 0.119], [1.872, 6.949, 4.4], [5.852, 5.562, 5.978], [2.994, 9.078, 7.942], [0.391, 3.49, 8.267], [9.927, 2.082, 6.158], [5.665, 9.536, 5.725], [0.905, 0.611, 9.63], [8.104, 4.344, 10.278], [8.467, 9.616, 5.708], [1.59, 4.034, 5.29], [9.892, 5.887, 2.914], [3.7, 10.107, 10.664], [1.72, 6.083, 7.512], [3.297, 6.81, 10.081], [3.159, 1.706, 3.663], [8.511, 7.227, 0.625], [1.019, 0.205, 1.681], [7.697, 3.795, 7.676], [8.457, 1.118, 8.322], [2.976, 3.091, 8.722], [5.637, 10.647, 8.824], [5.787, 5.815, 1.151]], "O": [[9.196, 7.479, 2.218], [1.422, 9.895, 8.159], [8.162, 0.574, 1.394], [0.421, 9.482, 2.399], [9.905, 2.487, 2.296], [10.425, 5.231, 1.446], [3.868, 10.191, 8.937], [0.005, 4.364, 9.75], [4.574, 4.458, 6.233], [0.034, 6.416, 7.732], [4.985, 4.802, 2.266], [10.082, 0.292, 8.661], [7.547, 5.667, 0.669], [0.254, 7.095, 3.704], [7.353, 8.506, 0.397], [2.126, 0.073, 0.291], [9.346, 2.711, 7.869], [4.071, 3.714, 9.917], [3.612, 8.372, 0.137], [1.916, 8.569, 5.0], [7.424, 0.147, 9.38], [2.031, 4.462, 8.088], [5.913, 8.663, 8.885], [9.875, 9.096, 6.706], [1.99, 5.911, 0.012], [5.794, 0.056, 7.079], [9.763, 6.962, 10.185], [5.545, 7.394, 2.018], [9.142, 9.201, 4.165], [3.265, 6.786, 3.399], [5.226, 1.453, 9.659], [1.467, 3.522, 1.084], [1.574, 1.59, 2.747], [8.781, 5.086, 3.896], [3.902, 9.264, 6.406], [6.831, 10.636, 4.922], [0.886, 4.043, 3.678], [10.582, 0.881, 0.471], [5.048, 6.443, 10.397], [4.454, 2.2, 2.683], [2.793, 7.306, 8.339], [6.141, 3.057, 0.873], [5.486, 2.04, 5.425], [8.779, 2.6, 4.978], [8.731, 2.756, 10.644], [0.323, 0.73, 6.213], [4.683, 8.789, 4.206], [6.682, 3.798, 9.275], [6.808, 3.39, 3.449], [3.158, 0.143, 4.326], [8.575, 5.1, 8.657], [7.018, 8.57, 6.356], [7.013, 2.178, 7.43], [6.006, 6.45, 7.44], [5.426, 10.057, 0.448], [1.446, 2.15, 8.988], [7.336, 4.492, 5.984], [8.406, 0.542, 6.575], [0.421, 3.408, 6.406], [2.979, 2.904, 4.986], [3.726, 2.253, 7.419], [1.872, 5.761, 5.711], [8.303, 7.581, 8.264], [5.741, 6.462, 4.52]], "Si": [[9.23, 1.705, 1.026], [4.29, 2.902, 6.095], [0.829, 4.859, 0.326], [6.79, 7.78, 7.814], [10.121, 8.499, 3.166], [9.461, 6.531, 8.667], [3.246, 9.4, 4.894], [0.054, 10.263, 7.286], [6.696, 1.116, 6.158], [7.946, 3.875, 4.499], [5.565, 3.307, 2.397], [0.727, 3.034, 2.431], [4.808, 7.225, 3.479], [5.481, 2.951, 10.071]]}}, "structure_relaxed_by_dft": {"cubic_cell_side_angstrom": 10.672, "positions_angstrom": {"Al": [[7.189, 10.229, 0.374], [5.504, 8.154, 0.147], [1.868, 6.884, 4.389], [5.802, 5.533, 5.96], [2.995, 9.066, 7.913], [0.345, 3.479, 8.264], [9.853, 2.048, 6.165], [5.648, 9.527, 5.693], [0.906, 0.594, 9.634], [8.389, 4.319, 10.154], [8.424, 9.62, 5.706], [1.547, 3.992, 5.262], [9.839, 5.875, 2.93], [3.682, 10.032, 10.655], [1.736, 6.071, 7.478], [3.337, 6.743, 10.013], [3.11, 1.686, 3.631], [8.529, 7.195, 0.608], [1.034, 0.178, 1.716], [7.656, 3.838, 7.631], [8.415, 1.174, 8.393], [2.949, 3.095, 8.727], [5.616, 10.614, 8.813], [5.873, 5.723, 1.098]], "O": [[9.172, 7.471, 2.219], [1.411, 9.856, 8.168], [8.114, 0.53, 1.45], [0.475, 9.411, 2.441], [9.812, 2.546, 2.221], [10.416, 5.272, 1.462], [3.845, 10.177, 8.932], [10.486, 4.331, 9.796], [4.523, 4.429, 6.236], [0.075, 6.497, 7.665], [4.985, 4.801, 2.249], [10.046, 0.323, 8.661], [7.645, 5.595, 0.622], [0.231, 7.054, 3.752], [7.343, 8.448, 0.382], [2.132, 0.067, 0.326], [9.3, 2.736, 7.857], [4.125, 3.754, 9.82], [3.607, 8.296, 0.14], [1.92, 8.479, 5.054], [7.398, 0.116, 9.374], [1.943, 4.465, 8.149], [5.853, 8.641, 8.85], [9.815, 9.077, 6.712], [1.969, 5.876, 10.593], [5.796, 0.056, 7.072], [9.78, 6.973, 10.113], [5.573, 7.334, 1.984], [9.117, 9.195, 4.176], [3.239, 6.781, 3.345], [5.262, 1.487, 9.602], [1.449, 3.523, 1.053], [1.514, 1.608, 2.739], [8.691, 5.069, 3.847], [3.886, 9.313, 6.366], [6.84, 10.626, 4.922], [0.841, 4.052, 3.654], [10.54, 0.809, 0.518], [5.089, 6.394, 10.344], [4.4, 2.185, 2.649], [2.84, 7.281, 8.275], [6.133, 3.07, 0.87], [5.427, 2.011, 5.419], [8.745, 2.587, 4.955], [8.677, 2.578, 10.484], [0.333, 0.728, 6.21], [4.678, 8.738, 4.191], [6.781, 3.834, 9.265], [6.752, 3.327, 3.447], [3.08, 0.073, 4.169], [8.592, 5.163, 8.49], [6.981, 8.535, 6.317], [6.967, 2.219, 7.413], [5.996, 6.413, 7.422], [5.402, 10.006, 0.467], [1.412, 2.17, 9.033], [7.277, 4.471, 5.939], [8.391, 0.589, 6.6], [0.4, 3.385, 6.401], [2.935, 2.865, 4.961], [3.627, 2.233, 7.399], [1.896, 5.694, 5.697], [8.256, 7.646, 8.269], [5.703, 6.409, 4.496]], "Si": [[9.175, 1.641, 1.012], [4.231, 2.872, 6.086], [0.806, 4.868, 0.322], [6.744, 7.769, 7.787], [10.093, 8.467, 3.194], [9.445, 6.604, 8.575], [3.224, 9.342, 4.853], [0.044, 10.235, 7.292], [6.679, 1.139, 6.163], [7.889, 3.846, 4.471], [5.525, 3.285, 2.378], [0.684, 3.046, 2.398], [4.802, 7.173, 3.428], [5.543, 2.988, 10.004]]}}, "run_times": ["melt and quench on the learned potential PET-MAD-S 1.6, 3 runs (97 atoms): 4,345 to 4,483 s each on 4 vCPUs (Intel Xeon).", "r²SCAN+rVV10 relaxation in VASP, 6 runs (97 to 102 atoms): 264 to 359 s each on 16 vCPUs (AMD EPYC, Intel Xeon).", "r²SCAN response to a field in VASP, 4 runs (97 to 102 atoms): 724 to 1,826 s each on 16 vCPUs (AMD EPYC, Intel Xeon).", "r²SCAN response to a field in VASP (again, by damped steps, as the Born charges had missed their sum rule) (97 atoms): 860 s on 16 vCPUs (AMD EPYC).", "r²SCAN+rVV10 force constants in VASP, 4 runs (97 to 102 atoms): 426 to 778 s each on 16 vCPUs (AMD EPYC).", "r²SCAN+rVV10 elastic constants in VASP, 6 runs (97 to 102 atoms): 532 to 1,011 s each on 16 vCPUs (AMD EPYC, Intel Xeon).", "HSE06 levels in VASP, 4 runs (97 to 102 atoms): 115 to 125 s each on 16 vCPUs (AMD EPYC, Intel Xeon).", "r²SCAN optical spectrum in VASP, 4 runs (97 to 102 atoms): 314 to 638 s each on 16 vCPUs (AMD EPYC, Intel Xeon).", "melt and quench on the learned potential PET-MAD-S 1.6 (with VASP's single points, to correct its pressure), 3 runs (102 atoms): 2,758 to 7,194 s each on 4 vCPUs (AMD EPYC, Intel Xeon)."]}